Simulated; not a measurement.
{"formula": "AgAuF2", "space_group": "R-3m", "property": "phonon spectrum", "method": {"name": "harmonic phonons by finite displacements in r²SCAN", "program": "Our DFT code for the forces and phonopy 4.13 for the interpolation, with our own scripts for the force constants and sums", "known_error": "In our tests of r²SCAN, 11 of 136 crystals with a measured structure had an imaginary mode, and in 7 crystals whose lowest mode was at 20i to 73i cm⁻¹, VASP's lay within 9 cm⁻¹ of it."}, "notes": ["The force constants are from frozen waves at 8 distinct wavevectors, on a superlattice that is at least 12 Å across. The softest waves were calculated again with more k-points.", "The electrons are smeared by 0.15 eV, which weakens any anomaly that comes from the Fermi surface.", "The zone's boundary is listed only where a wave doubles the cell.", "In a metal an imaginary mode can depend on the functional: in our test on a compound without moments, one of about 70i cm⁻¹ in r²SCAN was a real 75 in PBEsol.", "The k-points can move a metal's low modes far: in our tests a denser mesh raised one by half in one metal, and made a large imaginary one real in another.", "The dispersion's lines are in the reciprocal axes of the conventional cell, and run from Γ up to the wave that doubles the primitive cell. A point with * is interpolated, which is least sure for the lowest branches, and can make a real mode imaginary.", "A negative frequency is an imaginary one.", "Wavevectors q are in the reciprocal axes of the conventional cell.", "The values leave out spin–orbit coupling.", "The remaining notes are on the crystal's structure and ground state.", "r²SCAN puts Cu's and Ag's filled d levels too high, so such a compound's gap is typically 1 to 2 eV too narrow, and can close."], "caution": "Some of these results are doubtful; see the notes after them.", "structure": {"cell": {"a": 3.096, "c": 22.2}, "sites": [["Ag", "3a", 0, 0, 0], ["Au", "3b", 0, 0, 0.5], ["F", "6c", 0, 0, 0.4073]], "relaxed_in": "r²SCAN", "starting_structure": "a calculated one from the Alexandria database"}, "values": {"has_imaginary_modes": true, "most_imaginary_frequency_cm-1": -14, "most_imaginary_at": "q = (0, 1/2, 1)", "highest_frequency_cm-1": 502, "optical_frequencies_at_gamma_cm-1": [57, 57, 87, 87, 165, 167, 167, 443, 446], "frequencies_at_zone_boundary_cm-1": {"q = (0, 1/2, 1)": [-14, 35, 66, 71, 89, 109, 142, 190, 206, 244, 299, 439], "q = (0, 0, 3/2)": [13, 13, 26, 26, 98, 125, 125, 135, 150, 150, 372, 502], "q = (1/2, 0, 1/2)": [34, 46, 71, 80, 83, 105, 157, 163, 219, 237, 338, 423]}, "dispersion_cm-1": {"(ζ, 0, 0)": {"ζ = 0": [0, 0, 0, 57, 57, 87, 87, 165, 167, 167, 443, 446], "ζ = 3/8*": [32, 44, 49, 75, 86, 122, 130, 178, 208, 228, 350, 427], "ζ = 3/4": [25, 37, 41, 64, 98, 123, 140, 159, 171, 214, 350, 459], "ζ = 9/8*": [11, 29, 41, 46, 81, 106, 142, 146, 167, 169, 373, 484], "ζ = 3/2": [-14, 35, 66, 71, 89, 109, 142, 190, 206, 244, 299, 439]}, "(ζ, ζ, 0)": {"ζ = 0": [0, 0, 0, 57, 57, 87, 87, 165, 167, 167, 443, 446], "ζ = 1/6*": [21, 39, 59, 65, 77, 128, 130, 179, 186, 212, 375, 431], "ζ = 1/4": [32, 55, 65, 73, 88, 110, 155, 192, 210, 221, 334, 425], "ζ = 1/3*": [28, 59, 66, 73, 84, 115, 177, 183, 218, 224, 309, 429], "ζ = 1/2": [-14, 35, 66, 71, 89, 109, 142, 190, 206, 244, 299, 439]}, "(0, 0, ζ)": {"ζ = 0": [0, 0, 0, 57, 57, 87, 87, 165, 167, 167, 443, 446], "ζ = 3/8*": [3, 3, 30, 51, 51, 94, 94, 163, 165, 165, 419, 468], "ζ = 3/4*": [6, 6, 41, 41, 59, 106, 106, 155, 161, 161, 395, 486], "ζ = 9/8*": [10, 10, 31, 31, 85, 119, 119, 143, 154, 154, 378, 498], "ζ = 3/2": [13, 13, 26, 26, 98, 125, 125, 135, 150, 150, 372, 502]}}, "density_of_states": {"bin_width_cm-1": 40, "percent_of_modes": [13, 22, 13, 11, 13, 11, 0, 2, 4, 2, 5, 3, 0], "percent_imaginary": 0.1}, "mean_frequency_cm-1": null, "zero_point_energy_meV_per_atom": null, "vibrational_entropy_J_per_K_mol_atoms": null, "isochoric_heat_capacity_J_per_K_mol_atoms": null}, "ground_state": {"method": "r²SCAN", "program": "our DFT code", "energy_above_hull_meV_per_atom": 99, "magnetic_order": "none"}, "notes_on_the_results": {"notes": ["There are imaginary modes at 1 of the 8 wavevectors that were calculated. The lowest calculated mode is 14i cm⁻¹ at q = (0, 1/2, 1). It has 52% of its kinetic energy on Au, 37% on Ag and 11% on F. So the crystal, as calculated, would probably distort at 0 K, unless zero-point motion prevents it. Heat can make such a structure stable, which harmonic phonons can't show.", "The sums over the modes don't count as values, since they need every mode to be real. With every imaginary mode, which is 0.1% of all, taken as a real one of the same size, the sums over the zone give a mean frequency of 159 cm⁻¹, a zero-point energy of 29.5 meV per atom, and at 298 K an entropy of 40.6 and a heat capacity of 23.2 J/(K·mol of atoms). The lowest gap in the spectrum runs from 244 to 299 cm⁻¹.", "It's calculated as a metal, without LO–TO splitting, so if the real crystal has a gap, the top of each band of modes may be too low."]}, "run_times": {"this_property": ["Our DFT code, r²SCAN single point, 2 runs (4 atoms): 33 s (3,136 k-points) and 62 s (6,272 k-points) on 4 vCPUs (Intel Xeon).", "Our DFT code, r²SCAN single point, 45 runs: from 13 s (4 atoms, 3,136 k-points) to 2.7 min (16 atoms, 784 k-points) on 16 vCPUs, summing to 61 min.", "phonopy, phonon spectrum and thermal properties from given force constants (4 atoms): 2 s on 4 vCPUs (AMD EPYC).", "phonopy, phonon density of states from given force constants (4 atoms): 2 s on 4 vCPUs (AMD EPYC).", "phonopy, phonon dispersion from given force constants (4 atoms): 1 s on 4 vCPUs (AMD EPYC).", "Together these used 16 vCPU-hours."]}}